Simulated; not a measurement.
{"formula": "YIrB4", "space_group": "Cmmm", "property": "orbital make-up of the electronic states", "method": {"name": "r²SCAN, with Löwdin's projections of the states", "program": "our DFT code", "known_error": "In our tests on 61 crystals, our DFT code and VASP agreed within 0.05 eV on a centre and 1 point on a share nine times in ten, but another choice of orbitals often changes a share by 10 to 60% of itself, and typically moves a centre by 0.1 eV, or by 0.3 for an early metal's d and 0.7 for a metal's p."}, "notes": ["Our DFT code projects the states on free atoms' orbitals, made orthogonal by Löwdin's method, and our own script averages over energy, so counts and shares are approximate.", "A shell's centre is the mean energy of the middle 80% of its filled states, over all its element's atoms, and its marks are the means around their 10% and 90% points. Its count includes its share of the bonds, so a formally empty shell has one too.", "Energies are from the Fermi level, and states are counted down to −12 eV, or −17 for Y 4d and B 2p. A shell may have gaps between its marks, so its centre is a mean and needn't be a level. Weight in a distant band can pull a mark far out, and the centre too.", "Densities of states are of both spins, and are converged to about 5%, except beside narrow peaks and in dips. Those at the Fermi level are averaged over about 0.1 eV, so beside a steep edge they take in its tail.", "The rest of the states lies in shells that aren't named, such as most elements' outer s, or in no orbital, as between the atoms. Most metals' empty p shells aren't projected on, so their neighbours' counts and shares take in part of that weight.", "The d shell of Y is wide enough to take in part of the neighbours' states, so its weight in the filled states and at the Fermi level can be too high.", "These states are calculated without spin–orbit coupling, which would split Ir 5d."], "values": {"filled_shells": {"Y 4d": {"electrons_per_atom": 2.0, "centre_eV": -4.66, "lower_mark_eV": -10.3, "upper_mark_eV": -1.2}, "Ir 5d": {"electrons_per_atom": 7.6, "centre_eV": -4.33, "lower_mark_eV": -7.7, "upper_mark_eV": -1.6}, "B 2p": {"electrons_per_atom": 2.5, "centre_eV": -5.25, "lower_mark_eV": -10.2, "upper_mark_eV": -1.9}}, "states_at_the_fermi_level_per_eV_per_atom": 0.18, "mean_states_per_eV_per_atom_in_ranges_from_the_fermi_level": {"−1.5 to 0 eV": 0.17, "−0.3 to 0 eV": 0.21, "0 to 0.3 eV": 0.17, "0 to 1.5 eV": 0.24}, "shares_at_the_fermi_level_percent": {"B 2p": 42, "Ir 5d": 36, "Y 4d": 16, "the rest": 6}, "states_at_the_fermi_level_per_eV_per_atom_of_its_element": {"Y 4d": 0.17, "Ir 5d": 0.38, "B 2p": 0.11}}, "structure": {"cell": {"a": 7.379, "b": 9.382, "c": 3.555}, "sites": [["Y", "4i", 0, 0.2024, 0], ["Ir", "4g", 0.3071, 0, 0], ["B", "4h", 0.1211, 0, 0.5], ["B", "4j", 0, 0.4087, 0.5], ["B", "8q", 0.2202, 0.3416, 0.5]], "relaxed_in": "r²SCAN", "starting_structure": "a calculated one, made by putting other elements into a structure from the Materials Project or the Crystallography Open Database and relaxing it with the learned potential PET-OMat"}, "ground_state": {"method": "r²SCAN", "program": "our DFT code", "energy_above_hull_meV_per_atom": 49, "magnetic_order": "none"}, "notes_on_the_results": {"notes": ["Within 1.5 eV of the Fermi level the density of states, per eV and atom and averaged over about 0.1 eV, is highest (0.41) at +1.10 eV. Within 1.5 eV of the Fermi level it is lowest (0.095) at −1.15 eV.", "The remaining notes are on the crystal's structure and ground state.", "The crystal lies 49 meV per atom above another structure of this formula, one built by analogy with a form of YNiB₄, in space group I4/mmm."]}, "run_times": {"this_property": ["Our DFT code, r²SCAN single point with density of states (12 atoms, 360 k-points, 2,736-point k-mesh for the density of states): 19 s on 16 vCPUs (AMD EPYC)."]}}